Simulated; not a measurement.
{"formula": "RhAsS", "space_group": "P2_13", "property": "electronic permittivity and Born charges", "method": {"name": "HSE06 perturbation theory, with the ions held, on the structure from r²SCAN", "program": "dft", "known_error": "In our tests of HSE06 on 19 crystals without moments, the electronic permittivity was typically 2% from the measured one, and at worst 35% too low."}, "notes": ["The indices and the reflectance, at normal incidence, hold well below the gap and above the vibrations, and the polarisability is by Clausius and Mossotti's relation.", "Tensors have x along a and y in the plane of a and b, and a Born tensor is that of the atom at its site's listed position, with a row for each direction of the field.", "The structure's stability wasn't tested in HSE06.", "The remaining notes are on the crystal's structure and ground state.", "The gap in r²SCAN is typically 20 to 30% too narrow, by our tests."], "caution": "Some of these results are doubtful; see the notes after them.", "values": {"electronic_permittivity": 14.9, "refractive_index": 3.85, "principal_refractive_indices": [3.854, 3.854, 3.854], "birefringence": 0.0, "reflectance_below_the_gap": 0.346, "electronic_polarisability_Å3_per_formula_unit": 9.61, "electronic_permittivity_tensor": [[14.9, 0, 0], [0, 14.9, 0], [0, 0, 14.9]], "born_charges_e": [{"site": "Rh", "mean": -2.47, "tensor": [[-2.47, -0.63, -0.71], [-0.71, -2.47, -0.63], [-0.63, -0.71, -2.47]]}, {"site": "As", "mean": 2.79, "tensor": [[2.79, 0.44, 0.29], [0.29, 2.79, 0.44], [0.44, 0.29, 2.79]]}, {"site": "S", "mean": -0.32, "tensor": [[-0.32, -0.03, 0.67], [0.67, -0.32, -0.03], [-0.03, 0.67, -0.32]]}]}, "structure": {"cell": {"a": 5.808}, "sites": [["Rh", "4a", 0.2526, 0.2526, 0.2526], ["As", "4a", 0.6347, 0.6347, 0.6347], ["S", "4a", 0.8628, 0.8628, 0.8628]], "relaxed_in": "r²SCAN", "starting_structure": "a calculated one from the Materials Project"}, "ground_state": {"method": "r²SCAN", "program": "dft", "energy_above_hull_meV_per_atom": 7, "magnetic_order": "none"}, "notes_on_the_results": {"notes": ["Where the gap without exact exchange is narrow or closed, as it is here, HSE06's electronic permittivity can be far off.", "The remaining notes are on the crystal's structure and ground state.", "The crystal lies 7 meV per atom above another structure of this formula, one built by analogy with a form of CoAsS, in space group Pca2_1."]}, "run_times": {"this_property": ["HSE06 single point (12 atoms, 3×3×3 k-mesh): 11 s on 16 vCPUs (AMD EPYC).", "HSE06 DFPT permittivity and Born charges with their ground state (12 atoms, 3×3×3 k-mesh, 8×8×8 k-mesh for the field's response in a reduced basis, 2×2×2 k-mesh for the exact exchange in that response): 8.1 min on 32 vCPUs (Intel Xeon).", "Together these used 4.4 vCPU-hours."]}}